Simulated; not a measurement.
{"formula": "Na3Pb2TaSe6", "space_group": "C2/m", "property": "Bader charges", "method": {"name": "r²SCAN+rVV10, with Bader's analysis of the density", "program": "our DFT code", "known_error": "In our tests on over 100 crystals, our DFT code's and VASP's mean charges of an element differed by 0.01 e in the median, and by about 0.3 e at most, in perchlorates, where our DFT code's match a calculation with all the electrons."}, "notes": ["A Bader charge is not an oxidation state: in a salt it's usually smaller, and in an alloy it also counts how the atoms share the space.", "Our own script averages the atoms' charges, and gives any maximum of the density on a bond between two like atoms of a non-metal or metalloid to those atoms.", "The values leave out spin–orbit coupling.", "The remaining notes are on the crystal's structure and ground state.", "With spin–orbit coupling a gap in r²SCAN+rVV10 is usually too narrow, so it needn't be nearer the real one than the gap without."], "caution": "The crystal's structure or ground state is in some doubt; see the notes after the results.", "structure": {"cell": {"a": 7.258, "b": 12.555, "c": 7.1, "beta": 110.38}, "sites": [["Na", "2a", 0, 0, 0], ["Na", "4g", 0, 0.3239, 0], ["Pb", "4h", 0, 0.1649, 0.5], ["Ta", "2d", 0, 0.5, 0.5], ["Se", "4i", 0.2877, 0, 0.7287], ["Se", "8j", 0.2237, 0.3532, 0.731]], "relaxed_in": "r²SCAN+rVV10", "starting_structure": "a calculated one from the Alexandria database"}, "values": {"mean_charges_e": {"Na": 0.86, "Pb": 0.95, "Ta": 2.0, "Se": -1.08}, "mean_basin_volumes_Å3": {"Na": 9.8, "Pb": 24.7, "Ta": 13.8, "Se": 35.1}}, "ground_state": {"method": "r²SCAN+rVV10", "program": "our DFT code", "energy_above_hull_meV_per_atom": 8, "magnetic_order": "none"}, "notes_on_the_results": {"notes": ["The remaining notes are on the crystal's structure and ground state.", "Spin–orbit coupling narrows the gap in r²SCAN+rVV10 little, if at all. In our tests on such compounds of Pb, Bi or Po, that gap was typically 20 to 30% narrower than HSE06's, which may itself be too wide."]}, "run_times": {"this_property": ["Our DFT code, r²SCAN+rVV10 single point with Bader charges (12 atoms, 150 k-points): 17 s on 16 vCPUs (Intel Xeon)."]}}